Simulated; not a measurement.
{"fragment": "Ir(CH2CHCH2)(CH2CHCH)", "formula": "IrC6H9", "face": "IrSi(011)", "about": "Part of a network of reactions for the thermal atomic layer deposition of IrSi on itself. The slab was cut from the crystal at rev-vdW-DF2's lattice (a = 5.556, b = 3.295, c = 6.265 Å), and is 7.4 Å thick, with its lowest 50% of atoms held and Si outermost. In rev-vdW-DF2 it had the lowest surface energy, by only 1 to 3%, of 38 endings of 9 low-index faces that aren't polar, each in its smallest cell, at chemical potentials midway between those of the film's equilibria with its two neighbouring solids. In rev-vdW-DF2's tests of this slab with Cl, CO and an adatom, a finer k-mesh than the energies' moved an energy of adsorption by up to 0.03 eV (1.6%), and more held layers by 0.07 eV (4.1%), where the percentages are of those energies' mean size.", "method": "Plane-wave PAW DFT. rev-vdW-DF2 made the structures and vibrations, from starts that learned potentials proposed, and r²SCAN+rVV10, optB88-vdW and RPBE are single points on those structures. optB88-vdW is close kin to rev-vdW-DF2, so their agreement shows little, and RPBE has no dispersion, so it binds large fragments too weakly. A star marks what is adsorbed. Each fragment is alone in its cell on a clean face, where a film that grows is crowded and rough. Energies are electronic, with no zero-point energy unless they say so. The slab is Ir48Si48, with its lowest 48 atoms held, in a cell of 1.57 nm² by 25 Å, with a dipole correction. Its k-mesh is 2×2 shifted for structures and 2×2 shifted for energies, which are extrapolated from a Gaussian smearing of 0.2 eV. Each energy had a search for lower electronic states. rev-vdW-DF2's also tested for a magnet, and the other methods have spin only where it found one. Free molecules and solids were relaxed in rev-vdW-DF2 too, in cells and meshes of their own, and each method has one cutoff for them and the slab. Atoms count as bonded within 1.22 times the sum of their covalent radii plus 0.1 Å, and hollows of different stacking aren't told apart. Wavenumbers are with the slab held still, so by the reduced mass the stretch of a bond to one of its atoms is too low, by up to about half where that atom is much the lighter.", "search": "The learned potential PET-MAD relaxed 112 starts, which were made by docking it at random sites. It then tried 96 changes to the lowest. Another learned potential relaxed 144 more starts. DFT relaxed 4 of the proposed structures.", "known_errors": ["Against 9 binding energies of H, O and small molecules on Ru, Rh and Ir, derived from measurements, the mean absolute error was 0.33 eV (29% of the mean size) in rev-vdW-DF2, 0.49 (43%) in r²SCAN+rVV10, 0.33 (29%) in optB88-vdW and 0.29 (25%) in RPBE. In rev-vdW-DF2, all of them were too strong. RPBE's error is mostly that of NH₃ and two alkanes, which it binds too weakly or not at all. In rev-vdW-DF2, 7 differences between them of over 0.2 eV (0.61 on average) were 25% off, and 100% had the right sign. So rev-vdW-DF2 missed our pass mark (0.2 eV and 25%, with differences under 50% off and 85% right in sign). Trends between faces are barely tested. No measured case had a halogen, a precursor or a large ligand, or was on Mo or a compound.", "In all 26 whole reactions that were checked against tabulated enthalpies (of metal halides, carbonyls and RuO₄), all four methods put the way from the gaseous precursor to the film too far uphill, by a mean 1.6 to 1.9 eV a molecule (47% to 57% of the mean size). Their spread doesn't show this error, and how it's shared among the steps is unknown.", "A random 75 early fragments were searched again, about three times as hard and from another seed. In rev-vdW-DF2 that found a state over 0.1 eV lower (3% of a mean formation energy) in 6 of them, by at most 0.8 eV. The larger ones among them had had about 50 to 65 starts on PET-MAD, where later ones have 112."], "first_starts_that_became_something_else_on_PET-MAD": {"Ir(CH2CHCH)* + CH2CHCH2*": 1}, "formation_energy_eV": {"reaction": "Ir(solid) + 6 CH4(g) → Ir(CH2CHCH2)(CH2CHCH)* + 7.5 H2(g)", "rev-vdW-DF2": 5.1, "r²SCAN+rVV10": 5.39, "optB88-vdW": 5.22, "RPBE": 7.08, "range": "1.98 eV, 35% of their mean size (0.29 eV without RPBE)", "signs": "agree"}, "in_rev-vdW-DF2": {"bonded": "Ir to 3 Ir and 2 Si; C to 1 Ir and 1 Si; C to 1 Si", "bonds_to_the_slab_Å": {"Ir1–Si(s)": [2.42, 2.69], "Ir1–Ir(s)": [2.82, 2.84, 2.86], "C10–Si(s)": [1.9], "C10–Ir(s)": [2.19], "C14–Si(s)": [1.9]}, "own_bonds_Å": {"Ir1–C2": 2.17, "Ir1–C5": 2.15, "C2–C5": 1.43, "Ir1–C7": 2.22, "C5–C7": 1.43, "Ir1–C12": 2.32, "C10–C12": 1.47, "C12–C14": 1.53}, "bader_charge_e": -1.45, "bader_charges_e": {"Ir1": 0.01, "C2": -0.09, "C5": -0.07, "C7": -0.1, "C10": -0.76, "C12": -0.07, "C14": -0.63}, "work_function_eV": {"clean": 4.95, "with_it": 4.5}, "d_band_centre_of_the_bonded_atoms_when_clean_eV": -2.12, "largest_move_of_a_slab_atom_Å": 0.28, "poses_and_their_eV_above_it_on_the_structures_mesh": [["Ir to 3 Ir and 2 Si; C to 1 Ir and 1 Si; C to 1 Si", 0.0], ["Ir to 3 Ir and 2 Si; C to 1 Ir; C to 1 Si", 0.06], ["Ir to 3 Ir and 2 Si; C to 1 Si (×2)", 0.38], ["Ir to 3 Ir and 2 Si; C to 1 Si", 0.38]], "structure_Å": "Ir1 0.00 0.00 1.07; C2 -0.99 -1.03 2.70; H3 -1.63 -1.88 2.44; H4 -1.47 -0.28 3.33; C5 0.42 -1.24 2.78; H6 0.84 -2.22 2.55; C7 1.26 -0.09 2.89; H8 2.34 -0.23 2.79; H9 0.98 0.74 3.55; C10 0.00 2.91 1.22; H11 1.07 2.88 1.44; C12 -0.77 1.96 2.04; H13 -0.39 1.89 3.07; C14 -2.30 2.07 2.03; H15 -2.62 3.02 2.49; H16 -2.77 1.25 2.59; Si(s) 0.10 -0.07 -1.62; Ir(s) -2.19 -0.32 -0.74; Ir(s) -0.17 -2.25 -0.66; Ir(s) -0.49 2.09 -0.76; Si(s) 1.91 -1.07 0.04; Si(s) -0.38 4.45 0.18; Si(s) -2.79 1.95 0.20"}, "run_times": ["a search for a fragment's poses with the learned potential PET-MAD (112 atoms): 874 s on 16 vCPUs (AMD EPYC).", "relaxations with a learned potential, and not DFT (112 atoms): 30 s on one shared H100.", "rev-vdW-DF2 relaxation of a slab, 5 runs (96 to 112 atoms): 55 to 715 s each on 16 vCPUs (AMD EPYC, Intel Xeon).", "rev-vdW-DF2 single point on a slab, with a search for lower electronic states, 4 runs (96 to 112 atoms): 29 to 844 s each on 16 vCPUs (AMD EPYC, Intel Xeon).", "r²SCAN+rVV10 single point on a slab, with a search for lower electronic states, 2 runs (96 to 112 atoms): 116 to 149 s each on 16 vCPUs (AMD EPYC).", "optB88-vdW single point on a slab, with a search for lower electronic states, 2 runs (96 to 112 atoms): 31 to 45 s each on 16 vCPUs (AMD EPYC).", "RPBE single point on a slab, with a search for lower electronic states, 2 runs (96 to 112 atoms): 21 to 47 s each on 16 vCPUs (AMD EPYC, Intel Xeon).", "rev-vdW-DF2 force constants of an adsorbate by finite differences in the DFT code, 3 runs (112 atoms): 643 to 1,558 s each on 16 vCPUs (AMD EPYC, Intel Xeon)."]}